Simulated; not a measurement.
{"reaction": "Ag(OMe) → AgH + HCHO", "what": "β-Hydride elimination from OMe in methoxosilver, in the gas", "ligands": {"OMe": "methoxo"}, "about": "Each species is calculated as one uncharged molecule in vacuum, in its lowest form found, whatever its form in a real solid, liquid or vapour. Molecules are chosen to fill series, and some have never been made.", "series": ["β-Hydride elimination from OMe in M(OMe), in the gas", "β-Hydride elimination from X in AgX, in the gas"], "method": {"program": "The DFT code, in Gaussian basis sets, with all electrons and scalar relativity (X2C).", "structures": "Shapes, conformers and spins were searched with the learned potential OrbMol-v2. The lowest few of each spin were then relaxed in PBE0-D3(BJ), which also gave the harmonic vibrations. That used x2c-TZVPPall on C and H, and the energies' basis on other atoms.", "energies": "Single points on those structures, each with a search for lower electronic states, in x2c-TZVPPall (quadruple zeta from K on) with added diffuse functions, and with no counterpoise correction. Open shells are unrestricted, and so is a singlet where that lowers it. Each species has the spin that is lowest in ωB97M-V, which is the main method. ωB97M(2) is a double hybrid. Its second-order term can fail badly for a partly filled d shell, above all in the first row.", "CCSD(T)": "On restricted Hartree–Fock orbitals, in x2c-TZVPPall, plus MP2's change on going to x2c-QZVPPall with added diffuse functions. Hf to Hg instead have cc-pwCVTZ-PP and cc-pwCVQZ-PP, with core potentials. The valence is correlated, with any shells just under it, and the rest is frozen. It isn't extrapolated to a complete basis.", "thermal_terms": "An ideal gas at 1 bar, of rigid rotors with PBE0-D3(BJ)'s unscaled harmonic vibrations. The entropy of modes under about 100 cm⁻¹ is damped by Grimme's formula. Only one conformer counts, so entropies and free energies of floppy molecules are rough. All the methods share these terms, and the spin–orbit shift.", "charges_and_bond_orders": "Intrinsic charges and spin populations come from the DFT code's own form of intrinsic atomic orbitals, and bond orders are Wiberg–Mayer indices in similar orbitals.", "spin_orbit_coupling": "Its shift is that of self-consistent two-component PBE0, in a triple-zeta basis with spin–orbit core potentials on heavy atoms. A light degenerate radical has its first-order lowering instead, and a free F, Cl or Br atom has its hydride's shift plus that lowering (an atom's from the DFT code's built-in PBE atom)."}, "check_against_measurements": "This kind of step is unchecked, as the check had no such case. On 16 measured enthalpies of reductive elimination (of H2, CH4, SiH4 or a halogen, mostly from groups 13 and 14), ωB97M-V is off by a mean of 11 kJ/mol (3.7%), and passes the marks that were set beforehand.", "check_of_the_search": "Of 139 random reactions that were searched again, with 2.5 times the effort and other random starts, 0 of 263 species and 2 of 32 saddles came out over 4 kJ/mol lower. The largest fall in a barrier was 41 kJ/mol (13%). The reaction enthalpies moved by a mean of 0.1 kJ/mol (0.04%). That leaves out 1 whose repeat hadn't ended.", "products_less_reactants": {"enthalpy_at_298_K_kJ_per_mol": {"ωB97M-V": 40.1, "PBE0-D3(BJ)": 46.6, "r²SCAN-D4": 47.0, "ωB97M(2)": 41.2, "CCSD(T)": 35.8}, "agreement": "The 5 values agree on its sign. They span 11 kJ/mol, or 28% of ωB97M-V's.", "its_parts_kJ_per_mol": {"ωB97M-V electronic energy": 59.9, "spin–orbit shift": 0.1, "PBE0-D3(BJ) zero-point energy": -24.7, "heating to 298 K": 4.7}, "PBE0-D3(BJ)_entropy_at_298_K_J_per_mol_K": 128, "ωB97M-V_Gibbs_energy_at_1_bar_kJ_per_mol": {"298 K": 2, "500 K": -24, "700 K": -51}, "D3(BJ)_dispersion's_part_of_PBE0's_value_kJ_per_mol": 4.2}, "barrier": {"path": "One step, in the reactant's spin, in which a hydrogen moves from the ligand's β carbon to the centre, through a four-membered ring. No other mechanism was searched, and one may be faster.", "search": "It's the lowest found in 16 tries with the learned potential OrbMol-v2, refined in PBE0-D3(BJ). It was followed downhill to both sides in PBE0-D3(BJ) too.", "check_against_measurements": "This reaction counts as unchecked, as the check had too few cases like it. A check on 9 measured activation energies (of β-hydride elimination from alkyls of B, Al and Ga, and of the decay of SiH4, Si2H6 and GeH4) missed its marks, as only 5 gave a saddle in PBE0. With ωB97M-V added for such saddles, 9 of the same cases give one, and ωB97M-V is off by a mean of 10 kJ/mol (6.3%), and most on Si2H6, whose saddle lies under its products. Its changes between like molecules are 83% off, and too few are clear for a verdict.", "from_the_separate_reactants_to_the_saddle_without_tunnelling": {"enthalpy_at_298_K_kJ_per_mol": {"ωB97M-V": 107.3, "PBE0-D3(BJ)": 110.3, "r²SCAN-D4": 111.1, "ωB97M(2)": 113.9, "CCSD(T)": 114.9}, "agreement": "The 5 values agree on its sign. They span 8 kJ/mol, or 7% of ωB97M-V's.", "its_parts_kJ_per_mol": {"ωB97M-V electronic energy": 125.4, "spin–orbit shift": -0.2, "PBE0-D3(BJ) zero-point energy": -18.0, "heating to 298 K": 0.1}, "PBE0-D3(BJ)_entropy_at_298_K_J_per_mol_K": 1, "ωB97M-V_Gibbs_energy_at_1_bar_kJ_per_mol": {"298 K": 107, "500 K": 107, "700 K": 107}, "D3(BJ)_dispersion's_part_of_PBE0's_value_kJ_per_mol": -0.8}, "saddle_in_PBE0-D3(BJ)": {"imaginary_wavenumber_cm⁻¹": 834, "breaking": [{"bond": "C–H", "length_Å": 1.497, "order": 0.51}, {"bond": "Ag–O", "length_Å": 2.36, "order": 0.11}], "forming": [{"bond": "Ag–H", "length_Å": 1.795, "order": 0.28}], "moving_hydrogen's_intrinsic_charge_e": -0.22, "centre's_intrinsic_charge_e": 0.77, "atoms_Å": "Ag 0.000 0.000 0.000; C -1.446 1.890 -0.613; O -2.160 0.843 -0.438; H -1.297 2.281 -1.635; H -1.492 2.708 0.128; H 0.031 1.746 -0.415"}}, "rates": {"method": "Transition-state theory for this one path, with no tunnelling or recrossing. It's capped where the step or its reverse would outrun the collisions of hard spheres 5 Å across. It's the forward rate alone, in the high-pressure limit, so a small molecule at a reactor's pressure can be far slower, and a surface far faster. The rates aren't checked against measurements, and an error of 10 kJ/mol changes one 8-fold at 300 °C. The methods share their entropies, whose error can be tenfold too, and isn't in the spread.", "200 °C": {"log10_of_the_rate_per_s": {"ωB97M-V": 1.2, "PBE0-D3(BJ)": 0.9, "r²SCAN-D4": 0.8, "ωB97M(2)": 0.5, "CCSD(T)": 0.4}, "spread_across_methods_in_powers_of_ten": 0.8, "in_ωB97M-V": {"set_by": "the saddle", "ΔH_kJ_per_mol": 107, "log10_of_the_prefactor_of_exp(−ΔH/RT)_per_s": 13.1}}, "300 °C": {"log10_of_the_rate_per_s": {"ωB97M-V": 3.4, "PBE0-D3(BJ)": 3.1, "r²SCAN-D4": 3.0, "ωB97M(2)": 2.7, "CCSD(T)": 2.7}, "spread_across_methods_in_powers_of_ten": 0.7, "in_ωB97M-V": {"set_by": "the saddle", "ΔH_kJ_per_mol": 107, "log10_of_the_prefactor_of_exp(−ΔH/RT)_per_s": 13.1}}, "400 °C": {"log10_of_the_rate_per_s": {"ωB97M-V": 4.9, "PBE0-D3(BJ)": 4.6, "r²SCAN-D4": 4.6, "ωB97M(2)": 4.4, "CCSD(T)": 4.3}, "spread_across_methods_in_powers_of_ten": 0.6, "in_ωB97M-V": {"set_by": "the saddle", "ΔH_kJ_per_mol": 107, "log10_of_the_prefactor_of_exp(−ΔH/RT)_per_s": 13.2}}}, "species": [{"species": "Ag(OMe)", "name": "methoxosilver", "formula": "CH3AgO", "spin": "singlet", "spins_tried": ["singlet", "triplet"], "starts_relaxed": {"by the learned potential": 30, "by DFT, until clearly higher": 10}, "in_PBE0-D3(BJ)": {"bonds_to_the_centre": [{"ligand": "OMe", "count": 1, "distances_Å": {"Ag–O": 2.019}, "bond_order": 0.66, "relaxed_force_constant_N_per_m": 203, "ligand's_intrinsic_charge_e": -0.59}], "centre's_charge_e": {"intrinsic": 0.59, "Bader": 0.56}, "dipole_moment_D": 4.21, "highest_filled_level_eV": -6.22, "orbital_gap_eV": 3.43, "zero_point_energy_kJ_per_mol": 105.3, "entropy_at_298_K_J_per_mol_K": 295, "strongest_harmonic_infrared_bands_[cm⁻¹,km/mol]": [[1113, 114], [1460, 34], [2940, 164], [2980, 77], [2997, 40]], "atoms_Å": "Ag 0.000 0.000 0.000; C -0.727 2.540 -1.358; O -1.002 1.179 -1.297; H -1.380 2.988 -2.123; H -0.928 3.076 -0.418; H 0.308 2.771 -1.652"}}, {"species": "AgH", "name": "silver monohydride", "formula": "HAg", "spin": "singlet", "spins_tried": ["singlet", "triplet"], "starts_relaxed": {"by the learned potential": 14, "by DFT, until clearly higher": 2}, "in_PBE0-D3(BJ)": {"bonds_to_the_centre": [{"ligand": "H", "count": 1, "distances_Å": {"Ag–H": 1.624}, "bond_order": 0.94, "relaxed_force_constant_N_per_m": 182, "ligand's_intrinsic_charge_e": -0.25}], "centre's_charge_e": {"intrinsic": 0.25, "Bader": 0.18}, "dipole_moment_D": 2.9, "highest_filled_level_eV": -6.82, "orbital_gap_eV": 4.75, "zero_point_energy_kJ_per_mol": 10.5, "entropy_at_298_K_J_per_mol_K": 205, "strongest_harmonic_infrared_bands_[cm⁻¹,km/mol]": [[1761, 68]], "atoms_Å": "Ag 0.000 0.000 0.000; H -0.021 0.575 1.519"}}, {"species": "HCHO", "name": "formaldehyde", "formula": "CH2O", "smiles": "C=O", "spin": "singlet"}], "run_times": ["search over shapes, conformers and spins, with the learned potential OrbMol-v2, 3 runs (2 to 6 atoms): 11 to 20 s each on 4 vCPUs (AMD EPYC, Intel Xeon).", "PBE0-D3(BJ) relaxations and vibrations, in the DFT code, 3 runs (2 to 6 atoms): 8 to 253 s each on 4 vCPUs (AMD EPYC).", "single points in four functionals, with PBE0's charges and bond orders, in the DFT code, 4 runs (2 to 6 atoms): 11 to 128 s each on 4 vCPUs (AMD EPYC).", "PBE0 single points without and with spin–orbit coupling, in the DFT code, 4 runs (2 to 6 atoms): 3 to 14 s each on 4 vCPUs (AMD EPYC).", "CCSD(T) in a triple-zeta basis, and MP2 in a quadruple-zeta one, in the DFT code, 2 runs (6 atoms): 18 to 22 s each on 8 vCPUs (AMD EPYC).", "CCSD(T) in a triple-zeta basis, and MP2 in a quadruple-zeta one, in the DFT code, 2 runs (2 to 4 atoms): 4 to 5 s each on 4 vCPUs (AMD EPYC).", "search for the saddle point, with the learned potential OrbMol-v2 (6 atoms): 71 s on 4 vCPUs (AMD EPYC).", "PBE0-D3(BJ) saddle search and vibrations, in the DFT code (6 atoms): 149 s on 4 vCPUs (AMD EPYC)."]}